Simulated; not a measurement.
{"material": "amorphous Hf₈₃Lu₁₇ oxide", "nominal_atomic_percent": {"Hf": 28.47, "Lu": 5.83, "O": 65.69}, "how_its_cells_were_made": "The learned potential PET-MAD-S 1.6 cooled 6 melts of about 102 atoms (starting temperature 4100 to 4500 K) at 91 to 99 K/ps, with its pressure corrected to DFT's, to 45% of their starting temperature, and then to 300 K in a few ps. VASP, in r²SCAN+rVV10 without spin, then relaxed each glass's atoms and volume at 0 K. Springs kept the hot anions from pairing. So fast a quench leaves more disorder than a real glass has, and the composition may really crystallise or unmix.", "cells": 6, "density": {"method": "The volume that VASP's r²SCAN+rVV10 gave after the learned potential's quench.", "known_error": "It was 4% from the measured density (root mean square) in 45 oxide glasses and dense films.", "g_per_cm3": 9.41}, "thermal_conductivity": {"method": "Calculated by the harmonic theory of Allen and Feldman, in r²SCAN+rVV10 without spin, by our plane-wave PAW DFT code. That relaxed each cell's atoms again at its volume, to 0.003 eV/Å, and found its force constants by perturbation theory, at 500 eV and Γ. They were interpolated to 4×4×4 wavevectors, with the long-ranged forces of the Born charges. A mode's diffusivity sums its couplings to the others by the heat flux, and we gave that sum's delta function a Gaussian's standard deviation of 1.1 meV, which is four spacings of the lower half of the modes. The modes have Bose–Einstein statistics, and the structure is frozen at every temperature. Anharmonicity, the long free paths of sound waves, any electrons' heat and a film's interfaces are left out.", "known_error": "It usually reads low, and it failed its check on films. For about 55 bulk oxide glasses at room temperature, it gave a median 0.8 of the measured value, and 0.65 to 1.1 for eight in ten. About a quarter of those were measured as diffusivities, which we multiplied by our own heat capacities. For 19 oxide and nitride films the median was 0.8 too, but that range was 0.5 to 1.6, and it predicted the changes between one laboratory's films no better than assuming none. In–Zn and In–Ga–Zn oxides read 0.45 to 0.75, and no oxide of Hf or Zr could be checked. Other temperatures are nearly unchecked, and the cold values can be much lower still, as Si₃N₄'s was at 100 K.", "numerical_tests": "In tests on three to fourteen oxide cells each, other k-points, a higher cutoff or HSE06 moved the value at 300 K by under 2%. Twice the atoms moved Al₂O₃'s by 2%, and SiO₂'s by −1 ± 8%. VASP's force constants, with our own sum, agreed within 3% in two cells.", "at_300_k_w_per_m_k": 0.807, "its_standard_error_over_the_cells": 0.01, "by_cell_at_300_k_w_per_m_k": {"1": 0.857, "2": 0.781, "3": 0.799, "4": 0.756, "5": 0.828, "6": 0.822}, "thermal_diffusivity_at_300_k_mm2_per_s": 0.321, "by_temperature_w_per_m_k": {"100 K": 0.401, "150 K": 0.549, "200 K": 0.663, "250 K": 0.747, "300 K": 0.807, "400 K": 0.882, "500 K": 0.924, "600 K": 0.949}}, "minimum_thermal_conductivity": {"method": "Cahill and Pohl's formula, for comparison, with the speeds of sound from Voigt's averages of VASP's r²SCAN+rVV10 elastic constants. For those a learned potential proposed how the ions follow a strain.", "known_error": "For about 75 oxides and nitrides, the value at 300 K was a median 1.0 times the measured one, and 0.7 to 1.6 for eight in ten. Such cells' Young's moduli average about a fifth under the measured ones, so the speeds are probably a tenth low.", "longitudinal_and_transverse_speeds_km_per_s": [4.66, 2.42], "at_300_k_w_per_m_k": 0.88, "at_high_temperature_w_per_m_k": 0.97}, "thermodynamics": {"method": "Our harmonic sums over the same r²SCAN+rVV10 modes of our DFT code, at constant volume.", "known_error": "They weren't checked against measurements. They leave out anharmonicity, expansion, the glass transition and the configurational entropy.", "heat_capacity_j_per_g_k": {"100 K": 0.116, "150 K": 0.17, "200 K": 0.212, "250 K": 0.244, "300 K": 0.267, "400 K": 0.296, "500 K": 0.313, "600 K": 0.323}, "vibrational_entropy_at_300_k_j_per_k_and_mole_of_atoms": 20.9, "zero_point_energy_mev_per_atom": 66.0}, "vibrations": {"method": "Our sums over the same harmonic r²SCAN+rVV10 modes and Allen–Feldman diffusivities of our DFT code, with the cells pooled. A participation ratio is 1 where all atoms share a mode's energy equally.", "known_error": "They weren't checked against measurements. In four cells of various glasses, VASP's wavenumbers agreed within about 5 cm⁻¹ (root mean square). So small a cell describes the lowest band poorly, and overstates a localised mode's participation ratio.", "columns": ["per cent of the modes", "their mean diffusivity in mm²/s", "per cent of the conductivity at 300 K", "their mean participation ratio at Γ", "per cent of the infrared intensity at Γ, by the Born charges of every cell"], "by_wavenumber_per_cm": {"0 to 50": [2.0, 0.718, 5.8, 0.15, 0.1], "50 to 100": [9.1, 0.433, 15.8, 0.24, 0.7], "100 to 150": [10.9, 0.375, 16.1, 0.27, 1.4], "150 to 200": [9.4, 0.311, 11.2, 0.32, 2.8], "200 to 250": [7.9, 0.224, 6.5, 0.33, 5.8], "250 to 300": [6.4, 0.245, 5.5, 0.31, 13.8], "300 to 350": [6.2, 0.288, 6.0, 0.31, 14.9], "350 to 400": [6.7, 0.306, 6.5, 0.31, 16.1], "400 to 450": [6.8, 0.317, 6.3, 0.33, 12.0], "450 to 500": [7.0, 0.302, 5.6, 0.32, 10.3], "500 to 550": [6.7, 0.287, 4.7, 0.3, 7.9], "550 to 600": [6.0, 0.286, 3.8, 0.29, 5.6], "600 to 650": [4.3, 0.271, 2.4, 0.27, 3.0], "650 to 700": [3.3, 0.282, 1.7, 0.28, 1.7], "700 to 750": [3.7, 0.232, 1.4, 0.23, 1.7], "750 to 800": [2.5, 0.14, 0.5, 0.15, 1.2], "800 to 850": [0.9, 0.08, 0.1, 0.08, 0.6], "850 to 900": [0.2, 0.022, 0.0, 0.03, 0.2]}}, "dielectric_response": {"method": "Perturbation theory in r²SCAN+rVV10 by our DFT code, on a shifted 2×2×2 mesh, with the ions' part from the harmonic modes at Γ. One soft mode can dominate that part in a cell, so these are medians over every cell.", "known_error": "These weren't themselves checked against measurements. In 356 oxide cells both constants were a median 2% above those of a method in VASP, whose static constant erred by about 25% against measured oxides. That one was 1.6 to 1.8 times too high for five of nine films with much La or Zr, and only 0.4 to 0.6 of the four highest measured constants, those of Nb₂O₅, SrTa₂O₆, LaLuO₃ and a bismuth borate.", "electronic_dielectric_constant": 4.29, "static_dielectric_constant": 18.4, "mean_born_charges_e": {"Hf": 4.91, "Lu": 3.83, "O": -2.47}}, "run_times": ["r²SCAN+rVV10 relaxation, perturbation theory with a field and Allen–Feldman sums in our DFT code, 6 runs (99 to 102 atoms): 893 to 1,061 s each on 16 vCPUs (AMD EPYC)."]}